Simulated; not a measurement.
{"formula": "C24H24MnN6O4", "space_group": "P-1", "property": "effective masses", "method": {"name": "r²SCAN+rVV10 without spin–orbit coupling or phonons, as the bare bands' conductivity masses, averaged over each edge's carriers at 300 K", "program": "The DFT code and BoltzTraP2 26.3.1", "known_error": "We have no test on magnets or on bands as narrow as its electrons' and holes', whose masses depend strongly on the functional, and whose real carriers often hop as small polarons."}, "notes": ["A carrier's mass is the harmonic mean over directions.", "The distance to the next band is the least at one k-point, among the states within 0.1 eV of the edge.", "The moments are held in their order, which a real crystal may have lost at 300 K. Another order, even of nearly the same energy, can halve or double a heavy mass.", "Values are capped at 50 mₑ. A heavier mass is only rough, and the interpolation's noise can make it far too light.", "The remaining notes are on the crystal's structure and ground state.", "Without a U, the gap in r²SCAN+rVV10 of a compound with moments on an open d shell can be several times too narrow.", "r²SCAN+rVV10 can choose the wrong magnetic order, or give one to a crystal that really has none."], "caution": "Some of these results are doubtful; see the notes after them.", "structure": {"cell": {"a": 5.023, "b": 9.299, "c": 11.549, "alpha": 93.69, "beta": 93.23, "gamma": 104.06}, "sites": [["N", "2i", 0.1133, 0.0847, 0.8282], ["N", "2i", 0.1126, 0.197, 0.6688], ["N", "2i", 0.3138, 0.1232, 0.6601], ["H", "2i", -0.0664, 0.2035, 0.5036], ["H", "2i", 0.0197, 0.4335, 0.3357], ["H", "2i", 0.1142, 0.6637, 0.3909], ["H", "2i", 0.1715, 0.7814, 0.2047], ["H", "2i", 0.1441, 0.5927, 0.0986], ["H", "2i", 0.2137, 0.3432, 0.1341], ["H", "2i", 0.1954, 0.4985, 0.7612], ["H", "2i", 0.2812, 0.6864, 0.7333], ["H", "2i", 0.2986, 0.1986, 0.2912], ["H", "2i", 0.1864, 0.1242, 0.4221], ["H", "2i", 0.443, 0.989, 0.7835], ["H", "2i", 0.4709, 0.8506, 0.6077], ["Mn", "1a", 0, 0, 0], ["C", "2i", -0.0048, 0.1729, 0.7689], ["C", "2i", 0.0383, 0.2824, 0.5754], ["C", "2i", 0.1953, 0.5746, 0.6929], ["C", "2i", 0.2822, 0.3938, 0.5367], ["C", "2i", 0.3033, 0.5526, 0.0574], ["C", "2i", 0.3061, 0.057, 0.7583], ["C", "2i", 0.3394, 0.4128, 0.0761], ["C", "2i", 0.3548, 0.5377, 0.5934], ["C", "2i", 0.3538, 0.1993, 0.3843], ["C", "2i", 0.4203, 0.7906, 0.9582], ["C", "2i", 0.4261, 0.3542, 0.4439], ["C", "2i", 0.4633, 0.6411, 0.9814], ["O", "2i", 0.1943, 0.8166, 0.9824], ["O", "2i", 0.3884, 0.1204, 0.0868]], "relaxed_in": "r²SCAN+rVV10", "starting_structure": "a measured one from the Crystallography Open Database"}, "values": {"electron_mass_mₑ": 4.6, "electron_masses_by_direction_mₑ": {"at 2° from b": 1.8, "at 6° from the normal to the bc plane": 15, "normal to the ab plane": "over 50"}, "electron_density_of_states_mass_mₑ": 5.2, "effective_density_of_conduction_states_at_300_K_per_cm3": 3e+20, "distance_to_the_next_conduction_band_of_its_spin_eV": 0.05, "hole_mass_mₑ": "over 50", "hole_masses_by_direction_mₑ": {"at 13° from b": "over 50", "at 19° from c": "over 50", "at 11° from the normal to the bc plane": "over 50"}, "hole_density_of_states_mass_mₑ": 16, "effective_density_of_valence_states_at_300_K_per_cm3": 1.6e+21, "distance_to_the_next_valence_band_of_its_spin_eV": 0.12}, "ground_state": {"method": "r²SCAN+rVV10", "program": "dft", "energy_above_hull_meV_per_atom": 184, "magnetic_order": "antiferromagnetic"}, "notes_on_the_results": {"notes": ["Electrons: 1.75 mₑ at 2° from b, 15.2 at 6° from the normal to the bc plane and 59 normal to the ab plane, with a harmonic mean of 4.59. Their density-of-states mass, with all bands and valleys, is 5.24 mₑ. At the edge's own wavevector, the next band of its spin lies 0.15 eV higher. Among the states within 0.1 eV of the edge, that vertical distance falls to about 0.05 eV.", "Holes: 450 mₑ at 13° from b, 2500 at 19° from c and 7600 at 11° from the normal to the bc plane, with a harmonic mean of 1100. Their density-of-states mass, with all bands and valleys, is 16.3 mₑ. At the edge's own wavevector, the next band of its spin lies 0.17 eV lower. Among the states within 0.1 eV of the edge, that vertical distance falls to about 0.12 eV.", "The gap of these bands, 1.84 eV, is well under HSE06's, 3.45, so their edges may be other states than the real ones, or have other shapes.", "The magnetic cell is twice as large as the crystal's primitive cell. That folds the bands, so the next band can be the same one, brought from another wavevector.", "The remaining notes are on the crystal's structure and ground state.", "Its volume ends 6% smaller than in the measured structure from which it began."]}, "run_times": {"this_property": ["r²SCAN+rVV10 single point with band energies, 6 runs (118 atoms, 48 k-points, spin-polarised): from 94 s (bands at 1 k-point) to 9.2 min (bands at 247 k-points) on 16 vCPUs (AMD EPYC), summing to 32 min.", "BoltzTraP2, band interpolation and Boltzmann transport (118 atoms, 8 bands, 343 irreducible k-points): 4 s on 4 vCPUs (Intel Xeon).", "Together these used 8.4 vCPU-hours."]}}